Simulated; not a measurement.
{"formula": "CN", "space_group": "Pnnm", "property": "elastic stiffness", "method": {"name": "r²SCAN, from the stresses under strains of about 1% with the atoms relaxed, at 0 K", "program": "dft", "known_error": "In our tests of r²SCAN on semiconductors and insulators without moments, the bulk modulus was typically 6% from the measured one (167 crystals), and the shear modulus 4%, mostly too high (57)."}, "notes": ["The constants are the independent ones, in Voigt's notation, with x along a and y in the plane of a and b.", "The first three moduli are a polycrystal's, as Hill's means of Reuss's and Voigt's bounds, and they give the sound speeds and the Debye temperature. The hydrostatic bulk modulus is a single crystal's, in the limit of zero pressure. The minimum conductivity is Cahill's estimate of what vibrations alone would carry in the same solid fully disordered, at high temperature, and isn't the crystal's.", "An elastically stable crystal can still have unstable vibrations.", "The remaining notes are on the crystal's structure and ground state.", "The gap in r²SCAN is typically 20 to 30% too narrow, by our tests."], "values": {"bulk_modulus_GPa": 361, "shear_modulus_GPa": 350, "young_modulus_GPa": 794, "poisson_ratio": 0.13, "elastically_stable": true, "elastic_constants_GPa": {"C11": 698, "C12": 207, "C13": 145, "C22": 547, "C23": 88.2, "C33": 1249, "C44": 297, "C55": 465, "C66": 403}, "density_g_per_cm3": 3.51, "hydrostatic_bulk_modulus_GPa": 346, "bulk_modulus_bounds_GPa": [346, 375], "shear_modulus_bounds_GPa": [330, 370], "universal_anisotropy_index": 0.68, "bulk_over_shear_modulus": 1.03, "young_moduli_along_x_y_z_GPa": [609, 484, 1214], "linear_compressibilities_along_x_y_z_per_TPa": [0.9, 1.39, 0.6], "longitudinal_sound_speed_km_per_s": 15.3, "transverse_sound_speed_km_per_s": 9.98, "mean_sound_speed_km_per_s": 10.9, "debye_temperature_K": 1779, "minimum_lattice_thermal_conductivity_W_per_m_K": 5.9}, "measured": ["Measured: bulk modulus 365 GPa (single crystal, single-crystal XRD on decompression)."], "structure": {"cell": {"a": 3.933, "b": 5.293, "c": 2.363}, "sites": [["C", "4g", 0.0493, 0.1458, 0], ["N", "4g", 0.2572, 0.6917, 0]], "relaxed_in": "r²SCAN", "starting_structure": "a calculated one from the Materials Cloud three-dimensional crystals database, as copied in the data set Massive Atomic Diversity"}, "ground_state": {"method": "r²SCAN", "program": "dft", "energy_above_hull_meV_per_atom": 405, "magnetic_order": "none"}, "run_times": {"this_property": ["r²SCAN relaxation in a fixed cell for the elastic constants, 7 runs (8 atoms, 360 k-points): from 6 s (1 step) to 13 s (5 steps) on 4 vCPUs (Intel Xeon), summing to 78 s."]}}